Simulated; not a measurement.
{"formula": "PbWO4", "space_group": "P2_1/c", "property": "effective masses", "method": {"name": "r²SCAN without spin–orbit coupling or phonons, as the bare bands' conductivity masses, averaged over each edge's carriers at 300 K", "program": "The DFT code and BoltzTraP2 26.3.1"}, "notes": ["A carrier's mass is the harmonic mean over directions.", "The distance to the next band is the least at one k-point, among the states within 0.1 eV of the edge.", "Spin–orbit coupling on its heavy atoms can change the masses markedly.", "Coordinates of k are in the reciprocal axes of the conventional cell.", "The remaining notes are on the crystal's structure and ground state.", "In a wide-gap oxide of Ti, V, Nb, Ta, Mo or W, the gap in r²SCAN is typically 0 to 15% below the measured edge of absorption, by our tests.", "With spin–orbit coupling a gap in r²SCAN is usually too narrow, so it needn't be nearer the real one than the gap without."], "caution": "Some of these results are doubtful; see the notes after them.", "values": {"electron_mass_mₑ": 3.5, "electron_masses_by_direction_mₑ": {"at 8° from c": 1.7, "along b": 5.6, "at 8° from the normal to the bc plane": 13}, "electron_density_of_states_mass_mₑ": 6.0, "effective_density_of_conduction_states_at_300_K_per_cm3": 3.7e+20, "conduction_bottom_at": "Γ", "distance_to_the_next_conduction_band_eV": 0.0, "hole_mass_mₑ": 0.91, "hole_masses_by_direction_mₑ": {"at 22° from the normal to the bc plane": 0.47, "at 3° from [10−1]": 1.3, "along b": 2.7}, "hole_density_of_states_mass_mₑ": 1.1, "effective_density_of_valence_states_at_300_K_per_cm3": 3e+19, "valence_top_at": "zone-boundary point k = (0.5, 0, 0)", "distance_to_the_next_valence_band_eV": 0.41}, "structure": {"cell": {"a": 5.628, "b": 4.973, "c": 13.663, "beta": 107.93}, "sites": [["Pb", "4e", 0.1742, 0.1951, 0.1507], ["W", "4e", 0.3835, 0.2486, 0.4229], ["O", "4e", 0.0889, 0.1135, 0.353], ["O", "4e", 0.2722, 0.5416, 0.4829], ["O", "4e", 0.396, 0.0566, 0.5621], ["O", "4e", 0.4556, 0.1083, 0.814]], "relaxed_in": "r²SCAN", "starting_structure": "a measured one from the Crystallography Open Database"}, "ground_state": {"method": "r²SCAN", "program": "dft", "energy_above_hull_meV_per_atom": 0, "magnetic_order": "none"}, "notes_on_the_results": {"notes": ["With spin–orbit coupling the conduction bottom is at a point near k = (0.5, 0.13, 0), so the electrons' masses may differ from these."], "on_the_method": {"known_error": "We have no test on bands as narrow as its electrons', whose masses depend strongly on the functional, and whose real carriers often hop as small polarons."}}, "run_times": {"this_property": ["r²SCAN single point with band energies, 6 runs (24 atoms, 24 k-points): from 10 s (bands at 43 k-points) to 43 s (bands at 320 k-points) on 16 vCPUs (AMD EPYC), summing to 3.0 min.", "BoltzTraP2, band interpolation and Boltzmann transport (24 atoms, 8 bands, 599 irreducible k-points): 18 s on 4 vCPUs (Intel Xeon).", "Together these used 49 vCPU-minutes."]}}